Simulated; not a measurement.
{"formula": "BaMn2F6", "space_group": "P-31m", "property": "electric field gradients and quadrupole couplings", "method": {"name": "r²SCAN+U (U = 1.7 eV on Mn)", "program": "dft", "known_error": "In our tests on 74 crystals, none a known magnet or with a U, 83 quadrupole couplings lay typically 10% from the measured ones, but small ones can be far off, and in four salts with nearly degenerate d orbitals Fe's Mössbauer splittings were mostly 1.6 to 3 times too large."}, "notes": ["The gradients are for atoms at rest. Vzz is the tensor's principal value of largest size. A coupling is the size of eQVzz/h, for the isotope's tabulated quadrupole moment Q (Stone, IAEA, INDC(NDS)-0833, 2021).", "The gradients are those of the magnetic state, whose order, uneven filling of the orbitals or slight distortion can give a site a gradient or an asymmetry that the structure's symmetry forbids. Where it makes a site's atoms differ, the largest is given. An NQR line leaves out the hyperfine field of that order, which would split it.", "The remaining notes are on the crystal's structure and ground state.", "In our tests on five chlorides and bromides, the gap in r²SCAN with a U was up to 1.5 eV too narrow. We have tested no fluoride, whose gap may be several eV too narrow.", "r²SCAN+U can choose the wrong magnetic order, or give one to a crystal that really has none."], "caution": "The crystal's structure or ground state is in some doubt; see the notes after the results.", "values": {"sites": {"Ba": {"Vzz_1e21_V_per_m2": -3.84, "asymmetry": 0.0, "isotope": "137Ba", "quadrupole_coupling_size_MHz": 21.9, "highest_NQR_line_MHz": 11.0}, "Mn": {"Vzz_1e21_V_per_m2": 0.9, "asymmetry": 0.0, "Vzz_axis": "along c", "isotope": "55Mn", "quadrupole_coupling_size_MHz": 7.18, "highest_NQR_line_MHz": 2.15}, "F": {"Vzz_1e21_V_per_m2": -3.39, "asymmetry": 0.44}}}, "structure": {"cell": {"a": 5.602, "c": 5.535}, "sites": [["Ba", "1a", 0, 0, 0], ["Mn", "2d", "1/3", "2/3", 0.5], ["F", "6k", 0.3701, 0, 0.2901]], "relaxed_in": "r²SCAN+U (U = 1.7 eV on Mn)", "starting_structure": "a calculated one from the Alexandria database"}, "ground_state": {"method": "r²SCAN+U", "program": "dft", "energy_above_hull_meV_per_atom": 26, "magnetic_order": "ferromagnetic", "kind_of_order_is_decided_in_this_method": false}, "notes_on_the_results": {"notes": ["By Löwdin's projections, Mn's d orbitals hold 5.20 electrons, and dxy + dx²−y² − (dxz + dyz)/2 − dz² is +0.01, with z along the axis of Vzz. These counts move charge from anions to cations, so they compare only between sites with like neighbours, and to about 0.03 electron. A positive imbalance makes Vzz more positive, but uneven p orbitals, which aren't counted, often outweigh it.", "The remaining notes are on the crystal's structure and ground state.", "The magnetic order is undecided, since the lowest states are too close to rank with confidence.", "The gap depends on the order: in r²SCAN+U and on the same k-points, another state, with opposed spins and no net moment, has a gap that is 0.25 eV wider."]}, "run_times": {"this_property": ["r²SCAN+U single point with electric field gradients (9 atoms, 384 k-points, spin-polarised): 36 s on 4 vCPUs (AMD EPYC).", "r²SCAN+U single point (9 atoms, 384 k-points, spin-polarised): 37 s on 4 vCPUs (AMD EPYC).", "Together these used 4.9 vCPU-minutes."]}}